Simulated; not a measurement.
{"formula": "MnF2", "space_group": "Pbcn", "property": "Bader charges", "method": {"name": "r²SCAN+U (U = 1.7 eV on Mn), with Bader's analysis of the density", "program": "our DFT code", "known_error": "In our tests on over 100 crystals, our DFT code's and VASP's mean charges of an element differed by 0.01 e in the median, and by about 0.3 e at most, in perchlorates, where our DFT code's match a calculation with all the electrons."}, "notes": ["A Bader charge is not an oxidation state: in a salt it's usually smaller, and in an alloy it also counts how the atoms share the space.", "Our own script averages the atoms' charges, and gives any maximum of the density on a bond between two like atoms of a non-metal or metalloid to those atoms.", "The remaining notes are on the crystal's structure and ground state.", "In our tests on five chlorides and bromides, the gap in r²SCAN with a U was up to 1.5 eV too narrow. We have tested no fluoride, whose gap may be several eV too narrow.", "r²SCAN+U can choose the wrong magnetic order, or give one to a crystal that really has none."], "values": {"mean_charges_e": {"Mn": 1.66, "F": -0.83}, "mean_basin_volumes_Å3": {"Mn": 10.1, "F": 14.3}}, "structure": {"cell": {"a": 4.956, "b": 5.817, "c": 5.364}, "sites": [["Mn", "4c", 0, 0.1708, 0.25], ["F", "8d", 0.2285, 0.1059, 0.5789]], "relaxed_in": "r²SCAN+U (U = 1.7 eV on Mn)", "starting_structure": "a calculated one from the Materials Project"}, "ground_state": {"method": "r²SCAN+U", "program": "our DFT code", "energy_above_hull_meV_per_atom": 0, "magnetic_order": "antiferromagnetic"}, "run_times": {"this_property": ["Our DFT code, r²SCAN+U single point with Bader charges (12 atoms, 240 k-points, spin-polarised): 20 s on 16 vCPUs (AMD EPYC)."]}}